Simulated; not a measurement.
{"formula": "Ca3Pd3In", "space_group": "Cmcm", "property": "plasma frequency and Fermi velocity", "method": {"name": "r²SCAN", "program": "The DFT code and BoltzTraP2 26.3.1", "known_error": "In our tests on 28 metals, its plasma frequencies missed the measured ones by 13% in the median and were mostly too high, most of all in the magnets Fe and FeSn, at 1.7 and 2.6 times the measured."}, "notes": ["BoltzTraP2 interpolated the bands from 2092 irreducible k-points. The sums over the Fermi surface are at 300 K, without spin–orbit coupling. The plasma frequency is Drude's, unscreened. All electrons are taken to have one mean free path λ, which isn't calculated. Correlations that make electrons heavier are left out."], "values": {"plasma_frequency_eV": 3.6, "rms_fermi_velocity_1e5_m_per_s": 5.17, "resistivity_times_mean_free_path_1e-16_ohm_m2": 21.2, "lowest_plasma_frequency_eV": 2.94, "highest_plasma_frequency_eV": 4.39, "resistivity_times_mean_free_path_along_best_axis_1e-16_ohm_m2": 15.2, "resistivity_times_mean_free_path_along_worst_axis_1e-16_ohm_m2": 29.4}, "structure": {"cell": {"a": 4.376, "b": 10.672, "c": 13.948}, "sites": [["Ca", "4c", 0, 0.0178, 0.25], ["Ca", "8f", 0, 0.296, 0.106], ["Pd", "4c", 0, 0.7301, 0.25], ["Pd", "8f", 0, 0.4145, 0.5921], ["In", "4a", 0, 0, 0]], "relaxed_in": "r²SCAN", "starting_structure": "a calculated one from the Alexandria database"}, "ground_state": {"method": "r²SCAN", "program": "dft", "energy_above_hull_meV_per_atom": 22, "magnetic_order": "none"}, "notes_on_the_results": {"notes": ["The plasma frequency is 4.39 eV along a, 3.33 along c and 2.94 along b, with a root mean square of 3.60. On their own k-mesh, these sums have 0.43 states per eV and atom at the Fermi level.", "The resistivity times λ is 15.2 × 10⁻¹⁶ Ω m² along a, 23.9 along c and 29.4 along b, with a harmonic mean of 21.2."]}, "run_times": {"this_property": ["r²SCAN single point with band energies, 11 runs (14 atoms, 180 k-points): from 17 s (bands at 60 k-points) to 59 s (bands at 808 k-points) on 16 vCPUs (AMD EPYC), summing to 7.3 min.", "BoltzTraP2, band interpolation and Boltzmann transport, 5 runs (14 atoms, 9 bands): from 3 s (60 irreducible k-points) to 35 s (2,092 irreducible k-points) on 4 vCPUs (AMD EPYC), summing to 55 s.", "Together these used 2.0 vCPU-hours."]}}